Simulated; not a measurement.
{"step": "CCHCH2CHCCH2CH2CHO* → CCHCH2CCCH2CH2CHO* + H*", "face": "Ru(0001)", "about": "Part of a network of reactions for the thermal atomic layer deposition of Ru on itself. The slab was cut from the crystal at rev-vdW-DF2's lattice (a = 2.711, c = 4.276 Å), and is 6.4 Å thick, with its lowest 50% of atoms held. In rev-vdW-DF2's tests of this slab with Cl, CO and an adatom, a finer k-mesh than the energies' moved an energy of adsorption by up to 0.01 eV (0.5%), a wider cell (where the site was the same) by 0.01 eV (0.6%), and more held layers by 0.07 eV (3.3%), where the percentages are of those energies' mean size.", "method": "Plane-wave PAW DFT in our DFT code. rev-vdW-DF2 made the structures and vibrations, from starts that learned potentials proposed, and r²SCAN+rVV10, optB88-vdW and RPBE are single points on those structures. optB88-vdW is close kin to rev-vdW-DF2, so their agreement shows little, and RPBE has no dispersion, so it binds large fragments too weakly. A star marks what is adsorbed. Each fragment is alone in its cell on a clean face, where a film that grows is crowded and rough. Energies are electronic, with no zero-point energy unless they say so. The slab is Ru64, with its lowest 32 atoms held, in a cell of 1.02 nm² by 22.5 Å, with a dipole correction. Its k-mesh is 2×2 shifted for structures and 3×3 shifted for energies, which are extrapolated from a Gaussian smearing of 0.2 eV. Each energy had a search for lower electronic states. rev-vdW-DF2's also tested for a magnet, and the other methods have spin only where it found one. Wavenumbers are with the slab held still, so by the reduced mass the stretch of a bond to one of its atoms is too low, by up to about half where that atom is much the lighter. Reactants and products are each at their lowest found, and apart, from runs that aren't among those timed here. Atoms count as bonded within 1.22 times the sum of their covalent radii plus 0.1 Å, and hollows of different stacking aren't told apart.", "search": "The learned potential PET-MAD began 18 scans and 40 guesses with the bonds half made, and refined the lowest, which it also tried at 24 other places. Another learned potential climbed from 32 copies of the lowest tops. DFT tried 4 of the lowest paths, and a lower one may exist. Moves between sites and conformers are taken to be faster than the step. One calculator jumped between all these structures, which is the likely cause of any warning on its trajectory's energy.", "known_errors": ["Against 15 barriers of small molecules on Ru, Rh, Ir and NiAl, derived from measurements (three are those of functionals that match molecular beams, one of them RPBE), the mean absolute error was 0.41 eV (46% of the mean size) in rev-vdW-DF2, 0.50 (55%) in r²SCAN+rVV10, 0.35 (39%) in optB88-vdW and 0.16 (18%) in RPBE. On average rev-vdW-DF2 put the 7 from the gas 0.56 eV (77%) too low, the 5 splittings on the surface 0.29 eV (31%) too low and the 3 recombinations 0.28 eV (22%) too high. In rev-vdW-DF2, 29 differences between them of over 0.2 eV (0.87 on average) were 58% off, and 86% had the right sign. So rev-vdW-DF2 missed our pass mark (0.2 eV and 25%, with differences under 50% off and 85% right in sign). RPBE met it. Trends between faces are barely tested. No measured case had a halogen, a precursor or a large ligand, or was on Mo or a silicide.", "A random 162 steps were searched again on PET-MAD alone, about three times as hard and from another seed. In rev-vdW-DF2 its top was over 0.1 eV lower (about 14% of a typical barrier) in 24, and that much higher in 11. Only 10 of the lower ones were converged saddles that lead to the products, and those were at most 0.5 eV lower.", "As a test of the program alone, VASP made r²SCAN+rVV10 single points on the same structures for 1099 steps of smaller fragments without spin. Its barriers differed from our DFT code's by a mean 0.004 eV (0.6% of their mean size), and by at most 0.03."], "outcome": "The top is a saddle that was converged on DFT's forces, with a negative curvature along its mode. DFT relaxations from its two sides gave the structures before and after it. Those could stop at 0.05 eV/Å, so either may be a shelf and no true minimum.", "top_above_the_reactants_eV": {"rev-vdW-DF2": 0.12, "r²SCAN+rVV10": 0.11, "optB88-vdW": 0.14, "RPBE": 0.04, "range": "0.10 eV, 98% of their mean size (0.03 eV without RPBE)"}, "reaction_energy_eV": {"rev-vdW-DF2": -0.76, "r²SCAN+rVV10": -0.79, "optB88-vdW": -0.78, "RPBE": -0.77, "range": "0.03 eV, 4% of their mean size (0.03 eV without RPBE)", "signs": "agree"}, "rates": {"about": "By transition-state theory, at kT/h over the highest in free energy of the top and the two sides, with no tunnelling, diffusion or count of equivalent paths. Where two fragments meet, a constant is per site, and is to be multiplied by both coverages. The adsorbate's atoms vibrate harmonically on a rigid slab, with imaginary modes and those under 50 cm⁻¹ raised to that, which understates the entropy of what is loosely bound.", "°C": [200, 300, 400], "forward": {"rev-vdW-DF2_zero_point_change_to_the_top_eV": -0.07, "rev-vdW-DF2_prefactor_over_the_top_at_300_°C_per_s": "1.4e+13", "log10_rate_constant_per_s": {"rev-vdW-DF2": [12.5, 12.7, 12.8], "r²SCAN+rVV10": [12.7, 12.8, 12.9], "optB88-vdW": [12.3, 12.5, 12.7], "RPBE": [13.0, 13.1, 13.1], "range": [0.7, 0.6, 0.4], "range_without_RPBE": [0.4, 0.3, 0.2]}}, "backward": {"rev-vdW-DF2_zero_point_change_to_the_top_eV": -0.04, "rev-vdW-DF2_prefactor_over_the_top_at_300_°C_per_s": "1.6e+13", "log10_rate_constant_per_s": {"rev-vdW-DF2": [4.2, 5.9, 7.0], "r²SCAN+rVV10": [4.0, 5.7, 6.8], "optB88-vdW": [3.8, 5.5, 6.7], "RPBE": [4.6, 6.2, 7.3], "range": [0.8, 0.7, 0.6], "range_without_RPBE": [0.4, 0.4, 0.3]}}}, "in_rev-vdW-DF2": {"apart": {"CCHCH2CHCCH2CH2CHO*": "C to 3 Ru (×2); C to 1 Ru (×3); C to 2 Ru; H to 1 Ru (×2); O to 1 Ru", "CCHCH2CCCH2CH2CHO*": "C to 3 Ru; C to 1 Ru (×2); C to 2 Ru (×2); O to 2 Ru", "H*": "H to 3 Ru"}, "along_the_path": {"before": {"eV_against_the_top_on_the_structures_mesh": -0.03, "parting_C7–H8_Å": 1.23, "bonded": "C to 3 Ru; C to 1 Ru; C to 2 Ru (×3); H to 1 Ru (×2); O to 1 Ru"}, "top": {"eV_against_the_top_on_the_structures_mesh": 0.0, "parting_C7–H8_Å": 1.44, "bonded": "C to 3 Ru; C to 1 Ru; C to 2 Ru (×3); H to 1 Ru (×2); O to 1 Ru"}, "after": {"eV_against_the_top_on_the_structures_mesh": -0.63, "parting_C7–H8_Å": 2.67, "bonded": "C to 3 Ru; C to 1 Ru; C to 2 Ru (×3); H to 3 Ru; H to 1 Ru; O to 1 Ru"}}, "at_the_top": {"bonds_to_the_slab_Å": {"C1–Ru(s)": [1.96, 2.04, 2.1], "C2–Ru(s)": [2.28], "C7–Ru(s)": [2.11, 2.26], "H8–Ru(s)": [1.69], "C9–Ru(s)": [2.05, 2.29], "C16–Ru(s)": [2.19, 2.46], "H17–Ru(s)": [1.91], "O18–Ru(s)": [2.03]}, "own_bonds_Å": {"C1–C2": 1.41, "C2–C4": 1.51, "C4–C7": 1.52, "C7–C9": 1.41, "C9–C10": 1.51, "C10–C13": 1.52, "C13–C16": 1.53, "C16–H17": 1.2, "C16–O18": 1.35}, "bader_charge_e": -1.43, "bader_charges_e": {"C1": -0.49, "C2": -0.09, "C4": 0.06, "C7": -0.23, "C9": -0.26, "C10": 0.06, "C13": 0.05, "C16": 0.41, "O18": -1.0}, "work_function_eV": {"clean": 5.3, "with_it": 4.39}, "d_band_centre_of_the_bonded_atoms_when_clean_eV": -1.46, "largest_move_of_a_slab_atom_Å": 0.26, "wavenumbers_cm-1": "661i 105 118 158 196 214 250 272 292 324 338 362 374 435 482 500 539 557 635 645 697 774 791 854 896 933 941 974 1008 1035 1054 1088 1126 1138 1155 1207 1233 1284 1292 1344 1350 1361 1399 1407 1413 1777 1901 2890 2893 2900 2931 2942 2962 3026", "structure_Å": "C1 0.00 0.00 1.30; C2 -0.17 1.06 2.22; H3 0.68 1.47 2.78; C4 -1.54 1.10 2.86; H5 -1.54 0.47 3.77; H6 -1.80 2.12 3.17; C7 -2.52 0.58 1.82; H8 -3.40 1.71 1.64; C9 -3.23 -0.64 1.83; C10 -3.51 -1.45 3.07; H11 -2.90 -1.07 3.91; H12 -4.56 -1.25 3.33; C13 -3.30 -2.96 2.99; H14 -3.65 -3.43 3.93; H15 -2.23 -3.19 2.89; C16 -4.04 -3.67 1.85; H17 -5.17 -3.24 1.87; O18 -4.05 -5.01 1.98; Ru(s) -1.58 -0.73 0.25; Ru(s) 1.30 -0.78 0.06; Ru(s) -0.14 1.66 0.03; Ru(s) -2.87 1.66 0.04; Ru(s) -4.21 -0.73 0.03; Ru(s) -5.57 -3.06 0.02; Ru(s) -2.90 -3.11 0.06; Ru(s) -4.21 -5.44 0.01"}}, "run_times": ["a search for a fragment's poses with the learned potential PET-MAD (82 atoms): 828 s on 16 vCPUs (Intel Xeon).", "a search for a step's saddles with the learned potential PET-MAD (82 atoms): 633 s on 16 vCPUs (Intel Xeon).", "rev-vdW-DF2 search for a saddle and its ends in our DFT code, with the learned potential PET-MAD choosing the steps, 2 runs (82 atoms): 264 to 1,076 s each on 16 vCPUs (AMD EPYC, Intel Xeon).", "rev-vdW-DF2 relaxation of a slab in our DFT code (64 atoms): 29 s on 16 vCPUs (AMD EPYC).", "rev-vdW-DF2 single point on a slab in our DFT code, with a search for lower electronic states, 3 runs (64 to 82 atoms): 16 to 590 s each on 16 vCPUs (AMD EPYC, Intel Xeon).", "r²SCAN+rVV10 single point on a slab in our DFT code, with a search for lower electronic states, 2 runs (64 to 82 atoms): 130 to 331 s each on 16 vCPUs (AMD EPYC, Intel Xeon).", "optB88-vdW single point on a slab in our DFT code, with a search for lower electronic states, 2 runs (64 to 82 atoms): 32 to 45 s each on 16 vCPUs (AMD EPYC).", "RPBE single point on a slab in our DFT code, with a search for lower electronic states, 2 runs (64 to 82 atoms): 24 to 52 s each on 16 vCPUs (AMD EPYC).", "searches for saddles and their ends with a learned potential, and not DFT (82 atoms): 37 s on one shared H100.", "rev-vdW-DF2 force constants of an adsorbate by finite differences in our DFT code, 3 runs (82 atoms): 432 to 1,642 s each on 16 vCPUs (AMD EPYC, Intel Xeon)."]}